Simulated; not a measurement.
{"formula": "KTl2YCl6", "space_group": "P2_1/c", "property": "Bader charges", "method": {"name": "r²SCAN+rVV10, with Bader's analysis of the density", "program": "our DFT code", "known_error": "In our tests on over 100 crystals, our DFT code's and VASP's mean charges of an element differed by 0.01 e in the median, and by about 0.3 e at most, in perchlorates, where our DFT code's match a calculation with all the electrons."}, "notes": ["A Bader charge is not an oxidation state: in a salt it's usually smaller, and in an alloy it also counts how the atoms share the space.", "Our own script averages the atoms' charges, and gives any maximum of the density on a bond between two like atoms of a non-metal or metalloid to those atoms.", "The values leave out spin–orbit coupling.", "The remaining notes are on the crystal's structure and ground state.", "The gap of a halide in r²SCAN+rVV10 is typically 25 to 35% too narrow, by our tests.", "With spin–orbit coupling a gap in r²SCAN+rVV10 is usually too narrow, so it needn't be nearer the real one than the gap without."], "values": {"mean_charges_e": {"K": 0.86, "Tl": 0.76, "Y": 2.18, "Cl": -0.76}, "mean_basin_volumes_Å3": {"K": 20.6, "Tl": 31.8, "Y": 13.8, "Cl": 33.9}}, "structure": {"cell": {"a": 7.132, "b": 8.07, "c": 12.377, "beta": 121.6}, "sites": [["K", "2a", 0, 0, 0], ["Tl", "4e", 0.2072, 0.0843, 0.7439], ["Y", "2d", 0.5, 0, 0.5], ["Cl", "4e", 0.1463, 0.1639, 0.4558], ["Cl", "4e", 0.277, 0.7194, 0.4331], ["Cl", "4e", 0.3946, 0.0508, 0.2644]], "relaxed_in": "r²SCAN+rVV10", "starting_structure": "a calculated one from the Alexandria database"}, "ground_state": {"method": "r²SCAN+rVV10", "program": "our DFT code", "energy_above_hull_meV_per_atom": 24, "magnetic_order": "none"}, "run_times": {"this_property": ["Our DFT code, r²SCAN+rVV10 single point with Bader charges (20 atoms, 72 k-points): 25 s on 16 vCPUs (Intel Xeon)."]}}